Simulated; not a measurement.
{"formula": "Rb2(OH)Br", "space_group": "P2_1/m", "property": "band gap under pressure", "method": {"name": "r²SCAN+rVV10, from cells of slightly less and more volume with the shape and atoms relaxed, at 0 K", "program": "dft", "known_error": "In our tests of r²SCAN on nine mostly stiff crystals without moments, the gap's dE/d ln V was on average 1.0 eV from the measured one and its dE/dP 7 meV per GPa, though a soft crystal's error per GPa can be many times that."}, "notes": ["The remaining notes are on the crystal's structure and ground state.", "The gap in r²SCAN+rVV10 is typically 20 to 30% too narrow, by our tests."], "values": {"gap_slope_with_pressure_meV_per_GPa": 141, "gap_slope_with_log_volume_eV": -2.55, "least_direct_gap_slope_with_log_volume_eV": -2.57, "hydrostatic_bulk_modulus_GPa": 18.1}, "structure": {"cell": {"a": 6.848, "b": 4.43, "c": 8.845, "beta": 108.38}, "sites": [["Rb", "2e", 0.207, 0.25, 0.3831], ["Rb", "2e", 0.2175, 0.25, 0.9643], ["O", "2e", 0.808, 0.25, 0.8291], ["H", "2e", 0.6595, 0.25, 0.7886], ["Br", "2e", 0.6764, 0.25, 0.3016]], "relaxed_in": "r²SCAN+rVV10", "starting_structure": "a calculated one from the Materials Project"}, "ground_state": {"method": "r²SCAN+rVV10", "program": "dft", "energy_above_hull_meV_per_atom": 9, "band_gap_eV": 4.03, "magnetic_order": "none"}, "notes_on_the_results": {"notes": ["With 2% less and more volume (steps of 0.02 in ln V), and the shape and atoms relaxed, the pressure changes by +0.38 and −0.34 GPa, which is a bulk modulus of 18.1 GPa. Each 1% of volume changes a by 0.44%, b by 0.27% and c by 0.26%, and the angles too.", "The r²SCAN+rVV10 gap changes by +49 meV when squeezed and by −53 meV when stretched, so dE/d ln V is −2.55 eV and dE/dP is 141.0 meV per GPa.", "The least direct gap changes by +53 meV when squeezed and by −50 meV when stretched, so its dE/d ln V is −2.57 eV and its dE/dP is 142.2 meV per GPa."]}, "run_times": {"this_property": ["r²SCAN+rVV10 relaxation in a fixed cell, 7 runs (10 atoms, 144 k-points): from 8 s (1 step) to 15 s (4 steps) on 16 vCPUs (AMD EPYC), summing to 81 s.", "r²SCAN+rVV10 single point with band energies, 3 runs (10 atoms, 36 k-points, bands at 44 k-points): 11 to 20 s each on 4 vCPUs (AMD EPYC), summing to 47 s.", "Together these used 25 vCPU-minutes."]}}